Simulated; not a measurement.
{"formula": "Na3Ca2ReO6", "space_group": "C2/m", "property": "effective masses", "method": {"name": "r²SCAN without spin–orbit coupling or phonons, as the bare bands' conductivity masses, averaged over each edge's carriers at 300 K", "program": "The DFT code and BoltzTraP2 26.3.1"}, "notes": ["A carrier's mass is the harmonic mean over directions.", "The distance to the next band is the least at one k-point, among the states within 0.1 eV of the edge.", "The masses are averaged over magnetic domains.", "Spin–orbit coupling on its heavy atoms can change the masses markedly.", "The moments are held in their order, which a real crystal may have lost at 300 K. Another order, even of nearly the same energy, can halve or double a heavy mass.", "Values are capped at 50 mₑ. A heavier mass is only rough, and the interpolation's noise can make it far too light.", "The remaining notes are on the crystal's structure and ground state.", "The magnetic orders were compared without spin–orbit coupling, which is strong on Re, and can change which is lowest.", "r²SCAN can choose the wrong magnetic order, or give one to a crystal that really has none."], "caution": "Some of these results are doubtful; see the notes after them.", "values": {"electron_mass_mₑ": 22, "electron_masses_by_direction_mₑ": {"along b": 16, "at 6° from the normal to the ab plane": 17, "at 6° from a": "over 50"}, "electron_density_of_states_mass_mₑ": 15, "effective_density_of_conduction_states_at_300_K_per_cm3": 1.4e+21, "distance_to_the_next_conduction_band_of_its_spin_eV": 0.65, "hole_mass_mₑ": 43, "hole_masses_by_direction_mₑ": {"at 18° from c": 32, "along b": "over 50", "at 18° from the normal to the bc plane": "over 50"}, "hole_density_of_states_mass_mₑ": 25, "effective_density_of_valence_states_at_300_K_per_cm3": 3.1e+21, "distance_to_the_next_valence_band_of_its_spin_eV": 0.0}, "structure": {"cell": {"a": 5.678, "b": 9.839, "c": 5.74, "beta": 109.4}, "sites": [["Na", "2a", 0, 0, 0], ["Na", "4g", 0, 0.3369, 0], ["Ca", "4h", 0, 0.1681, 0.5], ["Re", "2d", 0, 0.5, 0.5], ["O", "4i", 0.2821, 0, 0.7045], ["O", "8j", 0.2186, 0.3538, 0.715]], "relaxed_in": "r²SCAN", "starting_structure": "a calculated one from the Alexandria database"}, "ground_state": {"method": "r²SCAN", "program": "dft", "energy_above_hull_meV_per_atom": 45, "magnetic_order": "antiferromagnetic"}, "notes_on_the_results": {"notes": ["Electrons: 16.4 mₑ along b, 17.2 at 6° from the normal to the ab plane and 65 at 6° from a, with a harmonic mean of 22.3. Their density-of-states mass, with all bands and valleys, is 14.6 mₑ. At the edge's own wavevector, the next band of its spin lies 0.72 eV higher. Among the states within 0.1 eV of the edge, that vertical distance falls to about 0.65 eV.", "Holes: 32.2 mₑ at 18° from c, 51 along b and 54 at 18° from the normal to the bc plane, with a harmonic mean of 43.4. Their density-of-states mass, with all bands and valleys, is 24.6 mₑ. At the edge's own wavevector, the next band of its spin lies 0.08 eV lower. Among the states within 0.1 eV of the edge, that vertical distance falls to zero.", "The gap of these bands, 0.57 eV, is well under HSE06's, 1.83, but HSE06 can overstate the gaps of such compounds, so either may be the nearer.", "The real crystal may be a metal, without these band edges.", "The magnetic cell is twice as large as the crystal's primitive cell. That folds the bands, so the next band can be the same one, brought from another wavevector.", "The remaining notes are on the crystal's structure and ground state.", "In its magnetic order, a distortion shifts atoms by up to 0.05 Å, which is averaged out in the structure that is given.", "Without a U, the gap in r²SCAN of a compound with moments on an open d shell can be several times too narrow."], "on_the_method": {"known_error": "We have no test on magnets or on bands as narrow as its electrons' and holes', whose masses depend strongly on the functional, and whose real carriers often hop as small polarons."}}, "run_times": {"this_property": ["r²SCAN single point with band energies, 5 runs (24 atoms, 144 k-points, spin-polarised): from 44 s (bands at 2 k-points) to 2.1 min (bands at 320 k-points) on 16 vCPUs (Intel Xeon), summing to 6.3 min.", "BoltzTraP2, band interpolation and Boltzmann transport (24 atoms, 6 bands, 145 irreducible k-points): 4 s on 4 vCPUs (Intel Xeon).", "Together these used 1.7 vCPU-hours."]}}